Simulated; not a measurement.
{"formula": "CaAg2GeSi", "space_group": "I4mm", "property": "relaxed structure and formation energy", "method": {"name": "r²SCAN", "program": "dft", "known_error": "On alloys and other crystals with few anions or none in our tests, it missed measured formation enthalpies by 0.05 eV per atom and volumes by 1.5% on average. Its competing phases and elements may have used any of our builds. Put on one zero, their energies agreed within 0.13 meV per atom in nine of ten, but about one magnetic run in fifty ended in another state."}, "notes": ["A learned potential took the relaxation's first steps, and DFT finished it. No distortion of lower symmetry was looked for, except any that an order of spins or orbitals brings, so the crystal may be unstable against one.", "The hull is built from a list of measured and predicted phases of these elements, in the same method. Most of those were relaxed by a learned potential and then loosely by DFT, which in a few left the potential's cell as it was.", "In our tests the cohesive energies of 22 transition metals missed by 0.4 eV per atom on average, and a compound carries its elements' errors in proportion.", "The states at the Fermi level are averaged over about 0.1 eV.", "The formation energy is relative to fcc Ca, fcc Ag, diamond Ge and diamond Si.", "Our list of phases has no other structure of this formula, so none was compared."], "structure": {"cell": {"a": 4.286, "c": 10.72}, "sites": [["Ca", "2a", 0, 0, 0], ["Ag", "4b", 0, 0.5, 0.2454], ["Ge", "2a", 0, 0, 0.3943], ["Si", "2a", 0, 0, 0.612]], "relaxed_in": "r²SCAN", "before_relaxation": {"source": "a calculated one from the Open Quantum Materials Database", "space_group": "I4mm", "cell": {"a": 4.328, "c": 10.778}, "sites": [["Ca", "2a", 0, 0, 0], ["Ag", "4b", 0, 0.5, 0.2446], ["Ge", "2a", 0, 0, 0.3935], ["Si", "2a", 0, 0, 0.612]]}}, "values": {"formation_energy_eV_per_atom": -0.311, "energy_above_hull_meV_per_atom": 12, "cohesive_energy_eV_per_atom": 3.58, "band_gap_eV": 0.0, "states_at_fermi_level_per_eV_per_atom": 0.26, "unenhanced_sommerfeld_coefficient_mJ_per_K2_per_mol_of_atoms": 0.61, "density_g_per_cm3": 6.01, "volume_Å3_per_atom": 19.69, "magnetic_order": "none", "dimensions_of_bonding": 3, "is_polar": true, "nearest_neighbours_Å": {"Ge–Si": 2.33, "Ag–Si": 2.58, "Ca–Ge": 3.24}, "neighbours": {"Ca": "4 Ge at 3.24 Å, 4 Si at 3.26 Å and 8 Ag (4 at 3.39 and 4 at 3.47 Å)", "Ag": "2 Si at 2.58 Å, 2 Ge at 2.67 Å, 4 Ag at 3.03 Å and 4 Ca (2 at 3.39 and 2 at 3.47 Å)", "Ge": "1 Si at 2.33 Å, 4 Ag at 2.67 Å and 4 Ca at 3.24 Å", "Si": "1 Ge at 2.33 Å, 4 Ag at 2.58 Å and 4 Ca at 3.26 Å"}, "lowest_mixture_of_other_formulas": [{"formula": "Ag", "share_of_atoms": 0.35}, {"formula": "CaGe2", "space_group": "R-3m", "share_of_atoms": 0.3, "formation_energy_eV_per_atom": -0.56, "structure_is_from": "the Materials Project"}, {"formula": "Ca2AgSi3", "space_group": "Fmmm", "share_of_atoms": 0.3, "formation_energy_eV_per_atom": -0.516, "structure_is_from": "the Materials Project"}, {"formula": "Si", "share_of_atoms": 0.05}], "energy_above_that_mixture_meV_per_atom": 12}, "notes_on_the_results": {"notes": ["No lower state came from starting with parallel spins."]}, "run_times": {"relaxation_and_ground_state": ["The learned potential PET-MAD, first guess at the structure, which DFT may not use (5 atoms): 16 s on 4 vCPUs (AMD EPYC).", "r²SCAN single point, 5 runs (5 atoms): from 6 s (400 k-points, light settings) to 10 s (400 k-points, spin-polarised, light settings) on 4 vCPUs (AMD EPYC), summing to 43 s.", "r²SCAN relaxation (5 atoms, 400 k-points, 4 steps): 12 s on 4 vCPUs (AMD EPYC).", "r²SCAN single point with band energies (5 atoms, 512 k-points, bands at 199 k-points): 19 s on 4 vCPUs (AMD EPYC).", "Together these used 6.0 vCPU-minutes."]}}